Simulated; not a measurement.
{"formula": "NaAgFeCl5", "space_group": "C2/c", "property": "electric field gradients and quadrupole couplings", "method": {"name": "r²SCAN+U+rVV10 (U = 2.5 eV on Fe)", "program": "dft", "known_error": "In our tests on 74 crystals, none a known magnet or with a U, 83 quadrupole couplings lay typically 10% from the measured ones, but small ones can be far off, and in four salts with nearly degenerate d orbitals Fe's Mössbauer splittings were mostly 1.6 to 3 times too large."}, "notes": ["The gradients are for atoms at rest. Vzz is the tensor's principal value of largest size. A coupling is the size of eQVzz/h, for the isotope's tabulated quadrupole moment Q (Stone, IAEA, INDC(NDS)-0833, 2021). A site's number counts its element's sites in the structure's order.", "The gradients are those of the magnetic state, whose order, uneven filling of the orbitals or slight distortion can give a site a gradient or an asymmetry that the structure's symmetry forbids. Where it makes a site's atoms differ, the largest is given. An NQR line leaves out the hyperfine field of that order, which would split it.", "The remaining notes are on the crystal's structure and ground state.", "In our tests on five chlorides and bromides, the gap in r²SCAN with a U was up to 1.5 eV too narrow.", "r²SCAN+U+rVV10 can choose the wrong magnetic order, or give one to a crystal that really has none."], "caution": "Some of these results are doubtful; see the notes after them.", "values": {"sites": {"Na": {"Vzz_1e21_V_per_m2": -1.5, "asymmetry": 0.59, "isotope": "23Na", "quadrupole_coupling_size_MHz": 3.77, "highest_NQR_line_MHz": 1.99}, "Ag": {"Vzz_1e21_V_per_m2": -11.7, "asymmetry": 0.74}, "Fe": {"Vzz_1e21_V_per_m2": 1.52, "asymmetry": 0.7}, "Cl1": {"Vzz_1e21_V_per_m2": 10.2, "asymmetry": 0.5, "Vzz_axis": "along b (towards a neighbouring Ag)", "isotope": "35Cl", "quadrupole_coupling_size_MHz": 20.1, "highest_NQR_line_MHz": 10.5}, "Cl2": {"Vzz_1e21_V_per_m2": 9.99, "asymmetry": 0.17, "Vzz_axis": "towards a neighbouring Fe", "isotope": "35Cl", "quadrupole_coupling_size_MHz": 19.7, "highest_NQR_line_MHz": 9.92}, "Cl3": {"Vzz_1e21_V_per_m2": -7.5, "asymmetry": 0.99, "isotope": "35Cl", "quadrupole_coupling_size_MHz": 14.8, "highest_NQR_line_MHz": 8.53}}}, "structure": {"cell": {"a": 9.305, "b": 10.497, "c": 9.336, "beta": 115.14}, "sites": [["Na", "4a", 0, 0, 0], ["Ag", "4e", 0, 0.3446, 0.25], ["Fe", "4e", 0, 0.6583, 0.25], ["Cl", "4e", 0, 0.1139, 0.25], ["Cl", "8f", 0.1373, 0.2229, 0.6601], ["Cl", "8f", 0.1629, 0.4685, 0.9433]], "relaxed_in": "r²SCAN+U+rVV10 (U = 2.5 eV on Fe)", "starting_structure": "a calculated one from the Alexandria database"}, "ground_state": {"method": "r²SCAN+U+rVV10", "program": "dft", "energy_above_hull_meV_per_atom": 71, "magnetic_order": "antiferromagnetic"}, "notes_on_the_results": {"notes": ["By Löwdin's projections, Cl1's p orbital along the axis of Vzz holds 1.80 electrons, and the two across it 1.95 each on average; Cl2's p orbital along the axis of Vzz holds 1.74 electrons, and the two across it 1.91 each on average; Cl3's p orbital along the axis of Vzz holds 1.93 electrons, and the two across it 1.81 each on average. These counts move charge from anions to cations, so they compare only between sites with like neighbours, and to about 0.03 electron. In our tests an imbalance of under 0.2 electron followed the gradient poorly.", "Where the asymmetry is near 1, Vzz's sign and axis say little."]}, "run_times": {"this_property": ["r²SCAN+U+rVV10 single point with electric field gradients (32 atoms, 48 k-points, spin-polarised): 69 s on 16 vCPUs (Intel Xeon).", "r²SCAN+U+rVV10 single point (32 atoms, 48 k-points, spin-polarised): 2.2 min on 16 vCPUs (Intel Xeon).", "Together these used 53 vCPU-minutes."]}}